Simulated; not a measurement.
{"formula": "NbNiAu", "space_group": "C2/m", "property": "orbital make-up of the electronic states", "method": {"name": "r²SCAN, with Löwdin's projections of the states", "program": "our DFT code", "known_error": "In our tests on 61 crystals, our DFT code and VASP agreed within 0.05 eV on a centre and 1 point on a share nine times in ten, but another choice of orbitals often changes a share by 10 to 60% of itself, and typically moves a centre by 0.1 eV, or by 0.3 for an early metal's d and 0.7 for a metal's p."}, "notes": ["Our DFT code projects the states on free atoms' orbitals, made orthogonal by Löwdin's method, and our own script averages over energy, so counts and shares are approximate.", "A shell's centre is the mean energy of the middle 80% of its filled states, over all its element's atoms, and its marks are the means around their 10% and 90% points. Its count includes its share of the bonds, so a formally empty shell has one too.", "Energies are from the Fermi level, and states are counted down to −12 eV, or −17 for Nb 4d. A shell may have gaps between its marks, so its centre is a mean and needn't be a level. Weight in a distant band can pull a mark far out, and the centre too.", "Densities of states are of both spins, and are converged to about 5%, except beside narrow peaks and in dips. Those at the Fermi level are averaged over about 0.1 eV, so beside a steep edge they take in its tail.", "The rest of the states lies in shells that aren't named, such as most elements' outer s, or in no orbital, as between the atoms. Most metals' empty p shells aren't projected on, so their neighbours' counts and shares take in part of that weight.", "These states are calculated without spin–orbit coupling, which would split Au 5d."], "values": {"filled_shells": {"Nb 4d": {"electrons_per_atom": 4.4, "centre_eV": -2.68, "lower_mark_eV": -6.0, "upper_mark_eV": -0.5}, "Ni 3d": {"electrons_per_atom": 8.8, "centre_eV": -2.11, "lower_mark_eV": -3.5, "upper_mark_eV": -0.9}, "Au 5d": {"electrons_per_atom": 9.6, "centre_eV": -5.46, "lower_mark_eV": -7.0, "upper_mark_eV": -3.2}}, "states_at_the_fermi_level_per_eV_per_atom": 0.56, "mean_states_per_eV_per_atom_in_ranges_from_the_fermi_level": {"−1.5 to 0 eV": 0.88, "−0.3 to 0 eV": 0.68, "0 to 0.3 eV": 0.52, "0 to 1.5 eV": 0.74}, "shares_at_the_fermi_level_percent": {"Nb 4d": 52, "Ni 3d": 28, "Au 5d": 5, "the rest": 15}, "states_at_the_fermi_level_per_eV_per_atom_of_its_element": {"Nb 4d": 0.87, "Ni 3d": 0.48, "Au 5d": 0.086}}, "structure": {"cell": {"a": 9.139, "b": 2.857, "c": 7.629, "beta": 114.87}, "sites": [["Nb", "4i", 0.0049, 0, 0.2799], ["Ni", "4i", 0.3292, 0, 0.4229], ["Au", "4i", 0.3316, 0, 0.905]], "relaxed_in": "r²SCAN", "starting_structure": "a calculated one from the Alexandria database"}, "ground_state": {"method": "r²SCAN", "program": "our DFT code", "energy_above_hull_meV_per_atom": 45, "magnetic_order": "none"}, "notes_on_the_results": {"notes": ["Within 1.5 eV of the Fermi level the density of states, per eV and atom and averaged over about 0.1 eV, is highest (1.86) at the lower end of that range. Within 1.5 eV of the Fermi level it is lowest (0.49) at +0.35 eV."]}, "run_times": {"this_property": ["Our DFT code, r²SCAN single point with density of states (6 atoms, 13×13×13 k-mesh, 25×25×25 k-mesh for the density of states): 2.7 min on 16 vCPUs (Intel Xeon)."]}}